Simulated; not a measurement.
{"formula": "CaS", "space_group": "Fm-3m", "property": "an error bar on a formation energy", "method": {"name": "BEEF-vdW's ensemble, starting from the crystal as relaxed in r²SCAN", "program": "VASP 6.6.1", "settings": {"compare": "elements"}, "run_in": "BEEF-vdW", "as_run": ["Energies in BEEF-vdW, by VASP. Each spread is one standard deviation over its ensemble of functionals, with the structures and densities held.", "The crystal was relaxed again in BEEF-vdW, and its volume grew by 2.4%."], "by_quantity": ["formation energy: BEEF-vdW, with its ensemble's spread"], "in_general": "The crystal, its elements and competing phases are relaxed in BEEF-vdW, a trained functional with an ensemble of variants (Wellendorff et al., 2012). Of our 124 nonmagnetic compounds, 65% had a measured enthalpy within one spread. BEEF-vdW's formation enthalpies were 0.18 eV per atom too shallow for insulators, 0.12 for carbides, nitrides and borides, and about right for intermetallics. The spread misses errors that all variants share, as in NiO. VASP gives the energies, their parts, forces and stresses, and ASE makes the ensemble's members from the parts. Our own scripts step the structures to their minima, take differences between phases, and work out the members' spread and shares."}, "notes": ["Energies in BEEF-vdW, by VASP. Each spread is one standard deviation over its ensemble of functionals, with the structures and densities held.", "It wasn't set against any competing phase."], "values": {"formation_energy_in_BEEF-vdW_in_eV_per_atom": -2.251, "spread_of_the_formation_energy_over_BEEF-vdW's_ensemble_in_eV_per_atom": 0.24}, "structure": {"cell": {"a": 5.696}, "sites": [["Ca", "4a", 0, 0, 0], ["S", "4b", 0.5, 0.5, 0.5]], "relaxed_in": "r²SCAN", "starting_structure": "a measured one from the Crystallography Open Database"}, "notes_on_the_results": {"notes": ["The crystal was relaxed again in BEEF-vdW, and its volume grew by 2.4%.", "Formation energy: −2.251 eV per atom, with a spread of 0.240, from fcc Ca (space group Fm-3m) and orthorhombic S₈ (space group Fddd)."], "on_the_method": {"uncertainty_of_the_calculation": {"formation energy": "0.24 eV per atom"}}}, "run_times": {"this_calculation": ["VASP, BEEF-vdW single point, 2 runs (2 atoms): 7 s (5×5×5 k-mesh, light settings) and 9 s (432 k-points) on 16 vCPUs.", "The learned potential PET-OMat, finite-difference Hessian to precondition DFT's relaxation (2 atoms): 9 s on 4 vCPUs (AMD EPYC).", "VASP, BEEF-vdW relaxation (2 atoms, 5×5×5 k-mesh, 3 steps): 21 s on 16 vCPUs (AMD EPYC).", "VASP, BEEF-vdW single point with its error ensemble, 2 runs: 10 s (2 atoms, 432 k-points) and 15 s (1 atom, 14×14×14 k-mesh) on 16 vCPUs.", "VASP, BEEF-vdW single point with its error ensemble (32 atoms, 32 k-points): 2.8 min on 32 vCPUs (AMD EPYC).", "Together these used 1.8 vCPU-hours."]}}